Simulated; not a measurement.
{"formula": "Zr2RhIrAs2", "space_group": "Pm", "property": "elastic stiffness", "method": {"name": "r²SCAN, from the stresses under strains of about 1% with the atoms relaxed, at 0 K", "program": "dft", "known_error": "In our tests of r²SCAN on semiconductors and insulators without moments, the bulk modulus was typically 6% from the measured one (167 crystals), and the shear modulus 4%, mostly too high (57)."}, "notes": ["The constants are the independent ones, in Voigt's notation, with x along a and y in the plane of a and b.", "The first three moduli are a polycrystal's, as Hill's means of Reuss's and Voigt's bounds, and they give the sound speeds and the Debye temperature. The hydrostatic bulk modulus is a single crystal's, in the limit of zero pressure. The minimum conductivity is Cahill's estimate of what vibrations alone would carry in the same solid fully disordered, at high temperature, and isn't the crystal's.", "An elastically stable crystal can still have unstable vibrations.", "The values leave out spin–orbit coupling.", "The remaining notes are on the crystal's structure and ground state.", "The gap in r²SCAN is typically 20 to 30% too narrow, by our tests.", "With spin–orbit coupling a gap in r²SCAN is usually too narrow, so it needn't be nearer the real one than the gap without."], "caution": "The crystal's structure or ground state is in some doubt; see the notes after the results.", "structure": {"cell": {"a": 7.468, "b": 4.313, "c": 14.3, "beta": 100.03}, "sites": [["Zr", "1a", 0, 0, 0], ["Zr", "1a", 0.2475, 0, 0.7498], ["Zr", "1a", 0.4979, 0, 0.5009], ["Zr", "1a", 0.7495, 0, 0.2485], ["Zr", "1b", 0.0027, 0.5, 0.5012], ["Zr", "1b", 0.2492, 0.5, 0.2484], ["Zr", "1b", 0.5002, 0.5, 0.0013], ["Zr", "1b", 0.7527, 0.5, 0.7514], ["Rh", "1a", 0.1869, 0, 0.5631], ["Rh", "1a", 0.6877, 0, 0.0613], ["Rh", "1a", 0.9374, 0, 0.8135], ["Rh", "1b", 0.1863, 0.5, 0.0615], ["Ir", "1a", 0.4378, 0, 0.3129], ["Ir", "1b", 0.438, 0.5, 0.8133], ["Ir", "1b", 0.6883, 0.5, 0.5629], ["Ir", "1b", 0.9373, 0.5, 0.3132], ["As", "1a", 0.1249, 0, 0.375], ["As", "1a", 0.3746, 0, 0.1244], ["As", "1a", 0.6247, 0, 0.8753], ["As", "1a", 0.8749, 0, 0.6256], ["As", "1b", 0.1252, 0.5, 0.8753], ["As", "1b", 0.3755, 0.5, 0.6259], ["As", "1b", 0.6251, 0.5, 0.3753], ["As", "1b", 0.8748, 0.5, 0.1244]], "relaxed_in": "r²SCAN", "starting_structure": "a calculated one from the Open Quantum Materials Database"}, "values": {"bulk_modulus_GPa": 164, "shear_modulus_GPa": 65.7, "young_modulus_GPa": 174, "poisson_ratio": 0.32, "elastically_stable": true, "elastic_constants_GPa": {"C11": 258, "C12": 121, "C13": 114, "C22": 258, "C23": 114, "C33": 265, "C44": 60.6, "C55": 60.7, "C66": 68.1, "C15": -10.3, "C25": 10.3, "C35": 0.0, "C46": 10.3}, "density_g_per_cm3": 9.19, "hydrostatic_bulk_modulus_GPa": 164, "bulk_modulus_bounds_GPa": [164, 164], "shear_modulus_bounds_GPa": [64.8, 66.6], "universal_anisotropy_index": 0.14, "bulk_over_shear_modulus": 2.5, "young_moduli_along_x_y_z_GPa": [181, 181, 196], "linear_compressibilities_along_x_y_z_per_TPa": [2.03, 2.03, 2.03], "longitudinal_sound_speed_km_per_s": 5.24, "transverse_sound_speed_km_per_s": 2.67, "mean_sound_speed_km_per_s": 3.0, "debye_temperature_K": 335, "minimum_lattice_thermal_conductivity_W_per_m_K": 0.83}, "ground_state": {"method": "r²SCAN", "program": "dft", "energy_above_hull_meV_per_atom": 4, "magnetic_order": "none"}, "notes_on_the_results": {"notes": ["The remaining notes are on the crystal's structure and ground state.", "The ground state's band edges weren't searched for again with spin–orbit coupling, so its gap with that may be too wide."]}, "run_times": {"this_property": ["r²SCAN relaxation in a fixed cell for the elastic constants, 8 runs (24 atoms, 40 k-points, 4 steps): 37 to 98 s each on 16 vCPUs (Intel Xeon), summing to 8.9 min."]}}